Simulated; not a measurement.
{"formula": "C3H12NNaO8P2", "space_group": "P-1", "property": "surface energy and band edges", "of": {"face": "(1 0 1)", "termination": "2 H (out of H2O), with O at 0.27 Å, Na at 1.61 Å, H2O at 1.76 Å, H at 1.90 Å, O (out of H2O) at 2.26 Å and H at 2.53 Å beneath it as cut"}, "method": {"name": "r²SCAN+rVV10 on a slab, with HSE06 for the band edges that are marked so", "program": "dft", "known_error": "In our tests on ten faces, ionisation energies were on average 0.4 eV off in HSE06 and 0.8 in r²SCAN, and up to 1.1 and 1.7 too low (MgO), and seven faces' affinities 0.3 and 0.4 eV off on average, and up to 0.9 and 1.2; the surface energy is untested."}, "notes": ["The band edges are the crystal's own, and leave out the face's states in the gap.", "Layers, chains or molecules can stay where the learned potential left them, with forces under the limit, so the outer atoms' moves are unsure.", "The cut isn't flat, but goes round some atoms.", "The cut breaks 4.5 Na–O (2.25 to 2.30 Å) bonds per nm², besides 6.8 H···O (1.62 to 1.78 Å) hydrogen bonds, for the two new faces together.", "The slab is bare and stoichiometric. A learned potential (PET-OMat) chose its cut and starting positions, from which r²SCAN+rVV10 relaxed it, with its middle held. A reconstruction may have been missed.", "The remaining notes are on the crystal's structure and ground state.", "The gap in r²SCAN+rVV10 is typically 20 to 30% too narrow, by our tests."], "caution": "Some of these results are doubtful; see the notes after them.", "values": {"surface_energy_J_per_m2": 0.43, "ionisation_energy_eV": 5.9, "electron_affinity_eV": 0.41, "ionisation_energy_hse06_eV": 6.65, "electron_affinity_hse06_eV": -0.03, "filled_surface_states_above_valence_top_eV": 0.27, "tensile_surface_stress_averaged_over_directions_N_per_m": 0.0, "outer_atoms_move_out_from_slab_middle_A": {"H": {"least": -1.91, "greatest": -0.47}}}, "structure": {"cell": {"a": 5.827, "b": 9.062, "c": 9.229, "alpha": 85.86, "beta": 77.03, "gamma": 87.71}, "sites": [["Na", "2i", 0.2012, 0.3996, 0.3808], ["C", "2i", 0.1155, 0.0143, 0.8091], ["C", "2i", 0.1696, 0.9446, 0.6597], ["C", "2i", 0.3363, 0.8088, 0.6459], ["P", "2i", 0.2363, 0.6614, 0.7929], ["P", "2i", 0.3518, 0.744, 0.457], ["O", "2i", 0.0177, 0.3701, 0.1955], ["O", "2i", 0.1587, 0.6387, 0.4594], ["O", "2i", 0.261, 0.7279, 0.942], ["O", "2i", 0.3567, 0.8772, 0.3472], ["O", "2i", 0.3603, 0.2997, 0.9727], ["O", "2i", 0.3962, 0.3389, 0.5783], ["O", "2i", 0.4133, 0.5331, 0.7595], ["O", "2i", 0.4305, 0.1597, 0.3411], ["N", "2i", 0.0133, 0.1656, 0.7876], ["H", "2i", -0.0154, 0.9519, 0.8908], ["H", "2i", 0.0045, 0.9144, 0.6333], ["H", "2i", 0.0432, 0.785, 0.113], ["H", "2i", 0.1352, 0.2316, 0.7167], ["H", "2i", 0.1321, 0.8414, 0.2604], ["H", "2i", 0.2483, 0.0284, 0.5735], ["H", "2i", 0.2291, 0.3285, 0.0559], ["H", "2i", 0.2725, 0.0255, 0.8525], ["H", "2i", 0.3809, 0.3856, 0.9002], ["H", "2i", 0.4251, 0.7161, 0.9705], ["H", "2i", 0.3958, 0.4235, 0.6462], ["H", "2i", 0.4124, 0.0509, 0.3424]], "relaxed_in": "r²SCAN+rVV10", "starting_structure": "a measured one from the Crystallography Open Database", "slab": {"atoms": 162, "thickness_A": 16.1, "surface_cell": {"a": 9.06, "b": 9.75, "gamma": 87.5}}}, "ground_state": {"method": "r²SCAN+rVV10", "program": "dft", "energy_above_hull_meV_per_atom": 109, "magnetic_order": "none"}, "notes_on_the_results": {"notes": ["Relaxing moves H atoms by up to 3.1 Å, so the values are of a face that has rearranged, and may no longer end as it was cut."]}, "run_times": {"this_property": ["The learned potential PET-OMat, first guess at the structure, which DFT may not use (54 atoms): 23 s on 4 vCPUs (AMD EPYC).", "The learned potential PET-OMat, screening and relaxations of candidate slabs, 4 runs: from 5.5 min (at most 128 atoms, 1 face) to 19 min (at most 200 atoms, 6 faces) on 16 vCPUs, summing to 41 min.", "r²SCAN+rVV10 relaxation in a fixed cell, 6 runs (cell with vacuum): from 40 s (108 atoms, 6 k-points, 9 steps) to 85 s (108 atoms, 4 k-points, 16 steps) on 16 vCPUs (AMD EPYC), summing to 5.4 min.", "r²SCAN+rVV10 single point, 12 runs: from 8 s (54 atoms, 36 k-points) to 73 s (162 atoms, 12 k-points, cell with vacuum) on 16 vCPUs (AMD EPYC), summing to 5.9 min.", "r²SCAN+rVV10 single point with band energies, 5 runs: from 8 s (54 atoms, 18 k-points, bands at 1 k-point) to 1.9 min (162 atoms, 9 k-points, bands at 14 k-points, cell with vacuum) on 16 vCPUs (AMD EPYC), summing to 4.8 min.", "HSE06 single point, 4 runs: from 19 s (54 atoms, 12 k-points) to 99 s (108 atoms, 6 k-points, cell with vacuum) on 16 vCPUs (AMD EPYC), summing to 4.7 min.", "Together these used 17 vCPU-hours.", "These runs were for 3 cuts of its faces together."]}}